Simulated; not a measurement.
{"formula": "V5Mn", "space_group": "C2/m", "property": "orbital make-up of the electronic states", "method": {"name": "r²SCAN, with Löwdin's projections of the states", "program": "our DFT code", "known_error": "In our tests on 61 crystals, our DFT code and VASP agreed within 0.05 eV on a centre and 1 point on a share nine times in ten, but another choice of orbitals often changes a share by 10 to 60% of itself, and typically moves a centre by 0.1 eV, or by 0.3 for an early metal's d and 0.7 for a metal's p."}, "notes": ["Our DFT code projects the states on free atoms' orbitals, made orthogonal by Löwdin's method, and our own script averages over energy, so counts and shares are approximate.", "A shell's centre is the mean energy of the middle 80% of its filled states, over all its element's atoms, and its marks are the means around their 10% and 90% points. Its count includes its share of the bonds, so a formally empty shell has one too.", "Energies are from the Fermi level, and states are counted down to −12 eV, or −17 for V 3d. A shell may have gaps between its marks, so its centre is a mean and needn't be a level. Weight in a distant band can pull a mark far out, and the centre too.", "Densities of states are of both spins, and are converged to about 5%, except beside narrow peaks and in dips. Those at the Fermi level are averaged over about 0.1 eV, so beside a steep edge they take in its tail.", "The rest of the states lies in shells that aren't named, such as most elements' outer s, or in no orbital, as between the atoms. Most metals' empty p shells aren't projected on, so their neighbours' counts and shares take in part of that weight."], "caution": "The crystal's structure or ground state is in some doubt; see the notes after the results.", "values": {"filled_shells": {"V 3d": {"electrons_per_atom": 4.0, "centre_eV": -1.49, "lower_mark_eV": -3.1, "upper_mark_eV": -0.3}, "Mn 3d": {"electrons_per_atom": 5.9, "centre_eV": -1.85, "lower_mark_eV": -3.2, "upper_mark_eV": -0.6}}, "states_at_the_fermi_level_per_eV_per_atom": 1.02, "mean_states_per_eV_per_atom_in_ranges_from_the_fermi_level": {"−1.5 to 0 eV": 1.61, "−0.3 to 0 eV": 1.46, "0 to 0.3 eV": 0.82, "0 to 1.5 eV": 0.78}, "shares_at_the_fermi_level_percent": {"V 3d": 76, "Mn 3d": 10, "the rest": 15}, "states_at_the_fermi_level_per_eV_per_atom_of_its_element": {"V 3d": 0.93, "Mn 3d": 0.6}}, "structure": {"cell": {"a": 9.44, "b": 2.93, "c": 5.915, "beta": 110.48}, "sites": [["V", "2a", 0, 0, 0], ["V", "4i", 0.3371, 0, 0.1761], ["V", "4i", 0.3371, 0, 0.6649], ["Mn", "2c", 0, 0, 0.5]], "relaxed_in": "r²SCAN", "starting_structure": "a calculated one from the Alexandria database"}, "ground_state": {"method": "r²SCAN", "program": "our DFT code", "energy_above_hull_meV_per_atom": 15, "magnetic_order": "antiferromagnetic", "kind_of_order_is_decided_in_this_method": false}, "notes_on_the_results": {"notes": ["Within 1.5 eV of the Fermi level the density of states, per eV and atom and averaged over about 0.1 eV, is highest (1.76) at −0.35 eV. It stays above half of that from −1.93 to +0.08 eV, which reaches beyond those 1.5 eV. Within 1.5 eV of the Fermi level it is lowest (0.51) at +0.65 eV.", "The remaining notes are on the crystal's structure and ground state.", "The magnetic order is undecided, since the lowest states are too close to rank with confidence. Only some starts reach its moments, and DFT often gives such a metal moments that the real one lacks, so this one's may not be real."]}, "run_times": {"this_property": ["Our DFT code, r²SCAN single point with density of states (12 atoms, 13×13×13 k-mesh, 24×24×24 k-mesh for the density of states, spin-polarised): 6.9 min on 16 vCPUs (AMD EPYC)."]}}